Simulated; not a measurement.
{"step": "MoO2Br2* → MoOBr2* + O*", "covered_by": "H*, 12 in the cell, or 10.7 a nm²", "face": "Mo(110)", "about": "Part of a network of reactions for the thermal atomic layer deposition of Mo on itself. The slab was cut from the crystal at rev-vdW-DF2's lattice (a = 3.149 Å), and is 6.7 Å thick, with its lowest 50% of atoms held. In rev-vdW-DF2's tests of this slab with Cl, CO and an adatom, a finer k-mesh than the energies' moved an energy of adsorption by up to 0.03 eV (1.5%), a wider cell (where the site was the same) by 0.02 eV (0.8%), and more held layers by 0.02 eV (0.9%), where the percentages are of those energies' mean size. ", "method": "Plane-wave PAW DFT in our DFT code. rev-vdW-DF2 made the structures and vibrations, from starts that learned potentials proposed, and r²SCAN+rVV10, optB88-vdW and RPBE are single points on those structures. optB88-vdW is close kin to rev-vdW-DF2, so their agreement shows little. RPBE has no dispersion, so it binds large fragments too weakly, to the slab and to each other. A star marks what is adsorbed. Energies are electronic, with no zero-point energy unless they say so. PET-MAD ran with D3 dispersion. The slab is Mo64, with its lowest 32 atoms held, in a cell of 1.12 nm² by 25 Å, with a dipole correction. Its k-mesh is 2×2 shifted for structures and 3×3 for energies, which are extrapolated from a Gaussian smearing of 0.2 eV. Each energy had a search for lower electronic states. rev-vdW-DF2's also tested for a magnet, and the other methods have spin only where it found one. In a bond or a structure the slab's atoms are marked (s) and the layer's (l), and z is from the slab's highest atom under the layer alone. Atoms count as bonded within 1.22 times the sum of their covalent radii plus 0.1 Å, and hollows of different stacking aren't told apart. Wavenumbers are with the slab held still, so by the reduced mass the stretch of a bond to one of its atoms is too low, by up to about half where that atom is much the lighter. The layer is held still too, so the stretch of a heavy atom's bond to one of its light atoms can be several times too low. The layer's copies are spectators, and whatever the equation names is added to them. Every structure has that same count, which stay whole on the slab but are arranged anew, and its energy is taken against the layer alone, as its own search arranged it, which needn't be the lowest way. What is added can squeeze the spectators into the rest of a small cell, which can cost more than on a wide face at this coverage. Only a metal atom that is added, bare or in a complex, may bond to spectators, and not if one of its ligands is their like. Any other bond to one counts as another species, and so as another step. Whether such a layer would form, or last at a process's temperature, isn't tested here. Each reactant and product is at its lowest found, in a cell of its own with the whole layer. But MoO2Br2* was sought by landing the free molecule, so a lower form may lie behind a barrier. A path may pass through such a form, and the values still count from the given one.", "the_layer_alone_in_rev-vdW-DF2": {"copies_by_their_bonds": {"H to 3 Mo": 12}}, "search": "The learned potential PET-MAD began 18 scans and 40 guesses with the bonds half made, tried tops in 64 further arrangements of the spectators, and refined the lowest. DFT tried 2 of its lowest paths, and a lower one may exist. Moves between sites, of the spectators too, are taken to be faster than the step.", "known_errors": ["Against 15 barriers of small molecules on Ru, Rh, Ir and NiAl, derived from measurements (three are those of functionals that match molecular beams, one of them RPBE), the mean absolute error was 0.41 eV (46% of the mean size) in rev-vdW-DF2, 0.50 (55%) in r²SCAN+rVV10, 0.35 (39%) in optB88-vdW and 0.16 (18%) in RPBE. On average rev-vdW-DF2 put the 7 from the gas 0.56 eV (77%) too low, the 5 splittings on the surface 0.29 eV (31%) too low and the 3 recombinations 0.28 eV (22%) too high. In rev-vdW-DF2, 29 differences between them of over 0.2 eV (0.87 on average) were 58% off, and 86% had the right sign. So rev-vdW-DF2 missed our pass mark (0.2 eV and 25%, with differences under 50% off and 85% right in sign). RPBE met it. Trends between faces are barely tested. No measured case had a halogen, a precursor or a large ligand, or was on Mo or a silicide.", "In all 26 whole reactions that were checked against tabulated enthalpies (of metal halides, carbonyls and RuO₄), all four methods put the way from the gaseous precursor to the film too far uphill, by a mean 1.6 to 1.9 eV a molecule (47% to 57% of the mean size). Their spread doesn't show this error, and how it's shared among the steps is unknown.", "That check is of clean faces. Among spectators only two values were checked, water's binding among O on Ru and CO's barrier to burning among O on Rh (with 0.44 of a layer, against the measured 0.5), and the mean absolute error was 0.18 eV (20% of the mean size) in rev-vdW-DF2, 0.33 (37%) in r²SCAN+rVV10, 0.18 (21%) in optB88-vdW and 0.27 (30%) in RPBE. These are too few for a pass.", "A lower arrangement may exist. A fragment that is no step's reactant has seldom had such a start.", "Of 161 random states and tops on covered faces, a search twice as long from another seed found one lower by over 0.1 eV for 29 (18%), by 1.12 eV at most, and only a higher one for 25. It found one for 1 of the 2 that had none.", "In 14 random cases with no spin in the narrower cells, VASP's r²SCAN+rVV10 gave the saddles' heights over their two ends within 0.008 eV of this program's on average (1.0% of their mean size), and 0.04 eV at worst."], "outcome": "The top is a saddle that was converged on DFT's forces, with a negative curvature along its mode. DFT relaxations from its two sides gave the structures before and after it. Those could stop at 0.05 eV/Å, so either may be a shelf and no true minimum.", "top_above_the_reactants_eV": {"covered": {"rev-vdW-DF2": 0.46, "r²SCAN+rVV10": 0.49, "optB88-vdW": 0.45, "RPBE": 0.49, "range": "0.04 eV, 8% of their mean size (0.04 eV without RPBE)"}, "clean": {"rev-vdW-DF2": 0.36, "r²SCAN+rVV10": 0.34, "optB88-vdW": 0.34, "RPBE": 0.33}}, "top_above_the_free_molecule_eV": {"covered": {"rev-vdW-DF2": -3.91, "r²SCAN+rVV10": -4.44, "optB88-vdW": -3.89, "RPBE": -1.85, "range": "2.59 eV, 74% of their mean size (0.55 eV without RPBE)", "signs": "agree"}, "clean": {"rev-vdW-DF2": -5.08, "r²SCAN+rVV10": -5.71, "optB88-vdW": -5.03, "RPBE": -2.97}}, "rise_of_the_top_from_the_clean_face_eV": {"rev-vdW-DF2": 1.17, "r²SCAN+rVV10": 1.27, "optB88-vdW": 1.14, "RPBE": 1.12, "range": "0.15 eV, 13% of their mean size (0.13 eV without RPBE)", "signs": "agree"}, "entrance": "PET-MAD pressed the molecule through the layer onto the slab and lifted it off in several ways, and DFT relaxed only the highest point of the lowest one or two, with the height of its centre held and springs that keep its bonds from stretching far, which can raise it. A point whose layer then moved by over 0.8 Å is passed over, so the easiest way in may be lower. It lay 3.1 Å from the slab, and at -0.43 eV against the free molecule in rev-vdW-DF2. So no clear barrier over the gas was seen, but the potential may hide one further in.", "rates": {"about": "By transition-state theory, at kT/h over the highest in free energy of the top and the two sides, with no tunnelling, diffusion or count of equivalent paths. Where two fragments meet, a constant is per site, and is to be multiplied by both coverages. The adsorbate's atoms vibrate harmonically on a rigid slab, with imaginary modes and those under 50 cm⁻¹ raised to that, which understates the entropy of what is loosely bound. They leave out the layer's own vibrations and the entropy of its arrangements. The products apart have no energy here, so no rise to them is counted.", "°C": [200, 300, 400], "forward": {"rev-vdW-DF2_zero_point_change_to_the_top_eV": -0.02, "rev-vdW-DF2_prefactor_over_the_top_at_300_°C_per_s": "4.7e+12", "log10_rate_constant_per_s": {"rev-vdW-DF2": [7.9, 8.7, 9.3], "r²SCAN+rVV10": [7.6, 8.5, 9.1], "optB88-vdW": [8.1, 8.9, 9.5], "RPBE": [7.6, 8.5, 9.2], "range": [0.5, 0.4, 0.4], "range_without_RPBE": [0.5, 0.4, 0.4]}}, "from_the_gas": {"about": "Of an ideal gas that is trapped at every collision, and then either leaves or takes this step, on 15 sites a nm². It assumes a free way to where the path begins, which may be a ready hole in the layer, so the real chance may be orders of magnitude lower.", "collisions_per_site_and_s_at_10_Pa": [4800.0, 4300.0, 4000.0], "log10_chance_per_collision_if_the_way_in_is_free": {"rev-vdW-DF2": [0.0, 0.0, 0.0], "r²SCAN+rVV10": [0.0, 0.0, 0.0], "optB88-vdW": [0.0, 0.0, 0.0], "RPBE": [0.0, 0.0, 0.0], "range": [0.0, 0.0, 0.0], "range_without_RPBE": [0.0, 0.0, 0.0]}}}, "in_rev-vdW-DF2": {"apart": {"MoO2Br2*": "Mo to 4 Mo; Br to 2 Mo; O to 2 Mo; O to 3 Mo"}, "along_the_path": {"before": {"eV_against_the_top_on_the_structures_mesh": -0.28, "parting_Mo1–O5_Å": 2.15, "bonded": "Mo to 4 Mo; Br to 2 Mo; Br to 1 Mo; O to 2 Mo; O to 3 Mo"}, "top": {"eV_against_the_top_on_the_structures_mesh": 0.0, "parting_Mo1–O5_Å": 2.83, "bonded": "Mo to 5 Mo; Br to 2 Mo; Br to 1 Mo; O to 2 Mo; O to 3 Mo"}, "after": {"eV_against_the_top_on_the_structures_mesh": -0.39, "parting_Mo1–O5_Å": 3.8, "bonded": "Mo to 4 Mo; Br to 3 Mo; O to 2 Mo; O to 3 Mo; Mo to a spectator's H"}}, "at_the_top": {"bonds_to_the_slab_Å": {"Mo1–Mo(s)": [2.29, 2.98, 3.25, 3.31, 3.37], "Br2–Mo(s)": [2.85, 3.05], "Br3–Mo(s)": [3.06], "O4–Mo(s)": [2.12, 2.18], "O5–Mo(s)": [2.02, 2.1, 2.11]}, "own_bonds_Å": {"Mo1–Br2": 2.59, "Mo1–Br3": 2.46, "Mo1–O4": 1.89}, "bader_charge_e": -1.88, "bader_charges_e": {"Mo1": 1.1, "Br2": -0.46, "Br3": -0.44, "O4": -1.01, "O5": -1.06}, "work_function_eV": {"the_layer_alone": 4.84, "with_it": 4.87}, "wavenumbers_cm-1": "44i 45 53 57 84 103 186 211 239 266 326 344 386 495 605", "to_the_nearest_spectators_Å": ["O4–H(l) 2.36", "O5–H(l) 2.69", "O4–H(l) 2.70"], "structure_Å": "Mo1 0.00 0.00 2.00; Br2 -1.93 -1.60 2.64; Br3 2.00 -1.00 3.03; O4 0.31 1.85 1.76; O5 -2.46 1.21 1.32; Mo(s) -2.76 -0.51 0.14; Mo(s) -0.07 -0.63 -0.19; Mo(s) -0.99 2.07 0.10; Mo(s) 2.61 -0.56 0.06; Mo(s) 1.67 2.01 0.07; Mo(s) -1.90 -3.09 -0.02; Mo(s) -3.74 2.04 -0.01; H(l) -0.61 3.92 1.13; H(l) -3.34 3.74 1.09; H(l) 2.10 3.75 1.07"}}, "doubts": ["Some of these results are doubtful; see the notes after them."], "notes_on_the_results": {"doubts": ["On PET-MAD 9 of 56 starts of MoO2Br2* broke up, so it may split where it reaches the slab, as most of those starts put it in a ready hole in the layer. Its state is only the lowest that stayed whole.", "On PET-MAD 97 of 112 starts of MoO2Br2* on the clean face broke up, so it may split as it lands. Its state is only the lowest that stayed whole."]}, "run_times": ["a search for a fragment's layers with the learned potential PET-MAD (90 atoms): 822 s on 16 vCPUs (AMD EPYC).", "anneals by molecular dynamics, and relaxations with a learned potential, and not DFT (76 atoms): 95 s on one shared H100.", "relaxations with a learned potential, and not DFT (76 atoms): 1 s on one shared H100.", "rev-vdW-DF2 relaxation of a slab in our DFT code, 5 runs (76 atoms): 32 to 42 s each on 16 vCPUs (AMD EPYC).", "rev-vdW-DF2 single point on a slab in our DFT code, with a search for lower electronic states, 4 runs (76 to 81 atoms): 19 to 403 s each on 16 vCPUs (AMD EPYC).", "a search for a fragment's poses with the learned potential PET-MAD (69 atoms): 492 s on 16 vCPUs (AMD EPYC).", "a search for a step's saddles with the learned potential PET-MAD, 2 runs (69 to 81 atoms): 865 to 1,582 s each on 16 vCPUs (AMD EPYC).", "a search for a fragment's poses among spectators with the learned potential PET-MAD (81 atoms): 533 s on 16 vCPUs (AMD EPYC).", "rev-vdW-DF2 search for a saddle and its ends in our DFT code, with the learned potential PET-MAD choosing the steps (81 atoms): 1,639 s on 16 vCPUs (Intel Xeon).", "r²SCAN+rVV10 single point on a slab in our DFT code, with a search for lower electronic states, 2 runs (76 to 81 atoms): 164 to 184 s each on 16 vCPUs (AMD EPYC).", "optB88-vdW single point on a slab in our DFT code, with a search for lower electronic states, 2 runs (76 to 81 atoms): 36 to 50 s each on 16 vCPUs (AMD EPYC).", "RPBE single point on a slab in our DFT code, with a search for lower electronic states, 2 runs (76 to 81 atoms): 33 to 40 s each on 16 vCPUs (AMD EPYC).", "rev-vdW-DF2 force constants of an adsorbate by finite differences in our DFT code (81 atoms): 367 s on 16 vCPUs (AMD EPYC)."]}